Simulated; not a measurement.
{"formula": "LaPN2", "space_group": "C2/c", "property": "lattice thermal conductivity", "of": {"temperature_K": 600}, "method": {"name": "the phonons' Boltzmann equation with three-phonon, four-phonon and isotope scattering, and wave-like tunnelling between branches, on forces from r²SCAN", "program": "The DFT code, phono3py 4.13 and FourPhonon 1.3, with our own scripts for the force constants", "known_error": "In our test of r²SCAN near 300 K on 7 crystals with such strongly damped phonons, it was typically a factor of 1.4 from the measured value, and mostly too low."}, "notes": ["The crystal is taken as perfectly ordered, and any mixing of its elements on one kind of site, as in a solid solution, would usually lower the conductivity, and greatly if their masses differ widely.", "The conductivity is a mean over directions, for the perfect lattice as it is at 0 K, whether or not that survives to this temperature.", "The force constants were fitted to the forces in 178 randomly displaced supercells, with Born charges found by perturbation theory with r²SCAN.", "The strongest bonds set the cubic forces' share, which says little of a loosely held atom.", "The carriers' medians are weighted by the heat that each mode carries, and that of the free path needn't be the product of the other two. These medians follow whichever modes still carry the heat, so more scattering can raise them.", "Branches are counted from the lowest at each wavevector.", "The phonons' mesh has 1,458 wavevectors, and a listed mode's share of the heat is that of all its equivalent wavevectors together. The modes nearest Γ also stand for the longer waves that the mesh misses, so their shares, and those of the lowest frequencies, depend on the mesh. The four-phonon rates are sampled at random, so the lifetime and share of a mode that is scattered mostly that way can be far off.", "Tunnelling between branches is in the conductivity, and is left out of the shares of the heat and of the medians.", "Wavevectors q are in the reciprocal axes of the conventional cell."], "caution": "Some of these results are doubtful; see the notes after them.", "structure": {"cell": {"a": 7.014, "b": 6.366, "c": 6.986, "beta": 116.06}, "sites": [["La", "4e", 0, 0.1502, 0.25], ["P", "4e", 0, 0.656, 0.25], ["N", "8f", 0.1208, 0.2094, 0.6435]], "relaxed_in": "r²SCAN", "starting_structure": "a calculated one from the Open Quantum Materials Database"}, "values": {"conductivity_W_per_m_K": 2.2, "conductivity_by_axis_W_per_m_K": {"a": 2.4, "b": 1.9, "c": 2.7}, "principal_conductivities_W_per_m_K": [1.9, 1.9, 2.8], "isotopically_pure_conductivity_W_per_m_K": 2.2, "conductivity_in_100_nm_grains_W_per_m_K": 1.8, "conductivity_by_axis_within_one_100_nm_grain_W_per_m_K": {"a": 2.0, "b": 1.6, "c": 2.1}, "frequency_below_which_heat_is_carried_in_100_nm_grains_cm-1": {"50%": 65, "90%": 229}, "percent_of_heat_by_the_lowest_three_branches_in_100_nm_grains": 72, "lattice_thermal_diffusivity_mm2_per_s": 1.0, "isochoric_heat_capacity_MJ_per_m3_K": 2.16, "heat_carriers": {"median_free_path_nm": 11, "median_speed_km_per_s": 2.6, "median_lifetime_ps": 3.7, "percent_of_heat_capacity_that_carries_half_the_heat": 1.1}, "frequency_below_which_heat_is_carried_cm-1": {"50%": 54, "90%": 193}, "percent_of_heat_by_frequency_cm-1": {"0 to 50": 47, "50 to 100": 33, "100 to 150": 9, "150 to 200": 2, "200 to 250": 2, "250 to 300": 2, "300 to 350": 2, "over 350": 3}, "percent_of_heat_by_branch": {"1": 22, "2": 30, "3": 25, "4": 5, "5": 4, "6": 1, "7 to 24": 12}, "modes_that_carry_the_most_heat": [{"branch": 3, "at": "q = (0, 0, 1/9)", "equivalent_wavevectors": 2, "frequency_cm-1": 31, "speed_km_per_s": 5.5, "lifetime_ps": 27, "percent_of_heat": 3.0}, {"branch": 2, "at": "q = (0, 0, 1/9)", "equivalent_wavevectors": 2, "frequency_cm-1": 16, "speed_km_per_s": 2.7, "lifetime_ps": 91, "percent_of_heat": 2.5}, {"branch": 3, "at": "q = (1/9, 0, −1/9)", "equivalent_wavevectors": 2, "frequency_cm-1": 43, "speed_km_per_s": 6.7, "lifetime_ps": 12, "percent_of_heat": 2.0}, {"branch": 2, "at": "q = (1/9, 0, 0)", "equivalent_wavevectors": 2, "frequency_cm-1": 17, "speed_km_per_s": 2.9, "lifetime_ps": 57, "percent_of_heat": 1.8}, {"branch": 3, "at": "q = (1/9, 0, 0)", "equivalent_wavevectors": 2, "frequency_cm-1": 30, "speed_km_per_s": 5.6, "lifetime_ps": 15, "percent_of_heat": 1.7}, {"branch": 3, "at": "q = (0, 1/9, 1/9)", "equivalent_wavevectors": 4, "frequency_cm-1": 40, "speed_km_per_s": 4.8, "lifetime_ps": 10, "percent_of_heat": 1.5}, {"branch": 1, "at": "q = (1/9, 1/9, 0)", "equivalent_wavevectors": 4, "frequency_cm-1": 21, "speed_km_per_s": 2.7, "lifetime_ps": 30, "percent_of_heat": 1.5}, {"branch": 3, "at": "q = (0, 1/9, 0)", "equivalent_wavevectors": 2, "frequency_cm-1": 33, "speed_km_per_s": 5.5, "lifetime_ps": 12, "percent_of_heat": 1.4}], "heat_capacity_weighted_anharmonic_linewidth_percent_of_frequency": 6.3, "that_linewidth_without_four_phonon_scattering_percent": 3.2, "cubic_forces_at_classical_thermal_displacements_percent_of_harmonic": 25, "four_phonon_percent_of_heat_carrying_phonons_scattering": 33, "tunnelling_percent_of_conductivity": 13}, "ground_state": {"method": "r²SCAN", "program": "dft", "energy_above_hull_meV_per_atom": 203, "magnetic_order": "none"}, "notes_on_the_results": {"notes": ["The direction of the lowest principal value lies 22° from the normal to b and c.", "The conductivity would be 119% higher without four-phonon scattering, and unchanged in the relaxation-time approximation. The rise without four-phonon scattering is more than those collisions' share suggests, partly since it rests on modes with little other scattering, which are sampled coarsely.", "Our own correction for the longest sound waves, which phono3py's mesh samples poorly, gives 10% of the conductivity.", "The grains' walls are taken to scatter every phonon. The conductivity in grains includes 0.29 W/(m K) of tunnelling, which was calculated again with the walls' scattering added to the modes' widths. The values by axis within one grain include tunnelling.", "Tunnelling isn't calculated again for the mean values without four-phonon scattering and with one isotope of each element, but is held at 0.29 W/(m K).", "By the fitted force constants, the lowest optical mode at Γ is 87 cm⁻¹, moving the atoms mostly along a, with 71% of its kinetic energy on La and 23% on P; and the lowest mode of the waves that double the cell, at q = (0, 0, 1/2), is 47 cm⁻¹, with 75% of its kinetic energy on La, 13% on P and 11% on N. A mode can be low because its atoms are heavy, so these shares needn't show which atom is held most loosely.", "At 600 K its phonons are strongly damped. Heat then also shifts their frequencies, which is left out, and can change the value by a third or more.", "A separate calculation of its harmonic spectrum, by frozen waves, found no imaginary mode at its own wavevectors.", "The remaining notes are on the crystal's structure and ground state.", "At its size, the gap in r²SCAN is typically 20 to 40% too narrow, by our tests, and can be under half the real one."]}, "run_times": {"this_property": ["Drawing of randomly displaced supercells: 2 s on 4 vCPUs (AMD EPYC).", "r²SCAN single point, 102 runs: from 12 s (24 atoms, 16 k-points) to 22 s (32 atoms, 12 k-points) on 4 vCPUs (AMD EPYC), summing to 29 min.", "r²SCAN single point, 80 runs: from 7 s (40 atoms, 12 k-points) to 18 s (40 atoms, 3×3×3 k-mesh) on 16 vCPUs (AMD EPYC), summing to 13 min.", "r²SCAN DFPT permittivity and Born charges with their ground state (8 atoms, 128 k-points, further k-points of its own for the field's response): 11 s on 16 vCPUs (AMD EPYC).", "phono3py and FourPhonon, phonon Boltzmann transport with three-phonon scattering and randomly sampled four-phonon processes, after a fit of force constants to given forces (8 atoms, 1,458 three-phonon q-points): 9.0 min on 16 vCPUs (AMD EPYC).", "Together these used 8.0 vCPU-hours."]}}